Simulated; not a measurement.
{"fragment": "CHCHCH", "formula": "C3H3", "face": "Mo₅Si₃(110)", "about": "Part of a network of reactions for the thermal atomic layer deposition of Mo5Si3 on itself. The slab was cut from the crystal at rev-vdW-DF2's lattice (a = 9.661, c = 4.905 Å), and is 6.8 Å thick, with its lowest 39% of atoms held and Si outermost. In rev-vdW-DF2 it had the lowest surface energy of 18 endings of 3 low-index faces that aren't polar, each in its smallest cell, at chemical potentials midway between those of the film's equilibria with its two neighbouring solids. In rev-vdW-DF2's tests of this slab with Cl, CO and an adatom, a finer k-mesh than the energies' moved an energy of adsorption by up to 0.01 eV (0.7%), a wider cell (where the site was the same) by 0.010 eV (0.5%), and more held layers by 0.11 eV (5.8%), where the percentages are of those energies' mean size.", "method": "Plane-wave PAW DFT. rev-vdW-DF2 made the structures and vibrations, from starts that learned potentials proposed, and r²SCAN+rVV10, optB88-vdW and RPBE are single points on those structures. optB88-vdW is close kin to rev-vdW-DF2, so their agreement shows little, and RPBE has no dispersion, so it binds large fragments too weakly. A star marks what is adsorbed. Each fragment is alone in its cell on a clean face, where a film that grows is crowded and rough. Energies are electronic, with no zero-point energy unless they say so. The slab is Mo30Si24, with its lowest 21 atoms held, in a cell of 1.01 nm² by 22.5 Å, with a dipole correction. Its k-mesh is 2×2 shifted for structures and 3×3 for energies, which are extrapolated from a Gaussian smearing of 0.2 eV. Each energy had a search for lower electronic states. rev-vdW-DF2's also tested for a magnet, and the other methods have spin only where it found one. Free molecules and solids were relaxed in rev-vdW-DF2 too, in cells and meshes of their own, and each method has one cutoff for them and the slab. Atoms count as bonded within 1.22 times the sum of their covalent radii plus 0.1 Å, and hollows of different stacking aren't told apart. Wavenumbers are with the slab held still, so by the reduced mass the stretch of a bond to one of its atoms is too low, by up to about half where that atom is much the lighter.", "search": "The learned potential PET-MAD relaxed 112 starts, which were made by docking it at random sites. It then tried 64 changes to the lowest. Another learned potential relaxed 144 more starts. DFT relaxed 5 of the proposed structures.", "known_errors": ["Against 9 binding energies of H, O and small molecules on Ru, Rh and Ir, derived from measurements, the mean absolute error was 0.33 eV (29% of the mean size) in rev-vdW-DF2, 0.49 (43%) in r²SCAN+rVV10, 0.33 (29%) in optB88-vdW and 0.29 (25%) in RPBE. In rev-vdW-DF2, all of them were too strong. RPBE's error is mostly that of NH₃ and two alkanes, which it binds too weakly or not at all. In rev-vdW-DF2, 7 differences between them of over 0.2 eV (0.61 on average) were 25% off, and 100% had the right sign. So rev-vdW-DF2 missed our pass mark (0.2 eV and 25%, with differences under 50% off and 85% right in sign). Trends between faces are barely tested. No measured case had a halogen, a precursor or a large ligand, or was on Mo or a compound.", "A random 75 early fragments were searched again, about three times as hard and from another seed. In rev-vdW-DF2 that found a state over 0.1 eV lower (3% of a mean formation energy) in 6 of them, by at most 0.8 eV. The larger ones among them had had about 50 to 65 starts on PET-MAD, where later ones have 112."], "first_starts_that_became_something_else_on_PET-MAD": {"cyclo[CHCHCH]*": 4, "CHCCH* + H*": 1}, "formation_energy_eV": {"reaction": "3 CH4(g) → CHCHCH* + 4.5 H2(g)", "rev-vdW-DF2": 2.89, "r²SCAN+rVV10": 3.23, "optB88-vdW": 2.9, "RPBE": 3.97, "range": "1.08 eV, 33% of their mean size (0.34 eV without RPBE)", "signs": "agree"}, "in_rev-vdW-DF2": {"bonded": "C to 1 Mo and 1 Si (×2); C to 1 Mo", "bonds_to_the_slab_Å": {"C1–Si(s)": [1.87], "C1–Mo(s)": [2.36], "C3–Mo(s)": [2.36], "C5–Si(s)": [1.87], "C5–Mo(s)": [2.36]}, "own_bonds_Å": {"C1–H2": 1.09, "C1–C3": 1.41, "C3–H4": 1.09, "C3–C5": 1.41, "C5–H6": 1.09}, "bader_charge_e": -1.66, "bader_charges_e": {"C1": -0.86, "H2": 0.05, "C3": -0.09, "H4": 0.06, "C5": -0.86, "H6": 0.05}, "work_function_eV": {"clean": 4.92, "with_it": 4.51}, "d_band_centre_of_the_bonded_atoms_when_clean_eV": -0.32, "largest_move_of_a_slab_atom_Å": 0.31, "wavenumbers_cm-1": "222 258 298 451 482 559 714 785 827 906 1054 1088 1226 1310 1421 3039 3047 3058", "poses_and_their_eV_above_it_on_the_structures_mesh": [["C to 1 Mo and 1 Si (×2); C to 1 Mo", 0.0], ["C to 2 Mo and 1 Si; C to 1 Mo; C to 1 Mo and 1 Si", 0.38], ["C to 1 Si; C to 2 Mo and 1 Si; H to 1 Mo", 0.46], ["C to 1 Si; C to 1 Mo and 1 Si", 0.46], ["C to 2 Si; C to 2 Mo", 0.53]], "structure_Å": "C1 0.00 0.00 1.12; H2 1.00 -0.31 1.44; C3 -0.52 1.21 1.61; H4 0.07 1.85 2.27; C5 -1.77 1.64 1.12; H6 -2.15 2.62 1.44; Mo(s) -0.33 1.42 -0.74; Si(s) -0.95 -1.19 0.04; Si(s) -2.89 0.60 0.04"}, "run_times": ["a search for a fragment's poses with the learned potential PET-MAD (60 atoms): 445 s on 16 vCPUs (Intel Xeon).", "relaxations with a learned potential, and not DFT (60 atoms): 18 s on one shared H100.", "rev-vdW-DF2 relaxation of a slab, 6 runs (54 to 60 atoms): 20 to 102 s each on 16 vCPUs (AMD EPYC, Intel Xeon).", "rev-vdW-DF2 single point on a slab, with a search for lower electronic states, 3 runs (54 to 60 atoms): 14 to 299 s each on 16 vCPUs (AMD EPYC, Intel Xeon).", "r²SCAN+rVV10 single point on a slab, with a search for lower electronic states, 2 runs (54 to 60 atoms): 105 to 194 s each on 16 vCPUs (Intel Xeon).", "optB88-vdW single point on a slab, with a search for lower electronic states, 2 runs (54 to 60 atoms): 19 to 109 s each on 16 vCPUs (AMD EPYC, Intel Xeon).", "RPBE single point on a slab, with a search for lower electronic states, 2 runs (54 to 60 atoms): 16 to 27 s each on 16 vCPUs (AMD EPYC, Intel Xeon).", "rev-vdW-DF2 force constants of an adsorbate by finite differences in the DFT code (60 atoms): 307 s on 16 vCPUs (AMD EPYC)."]}